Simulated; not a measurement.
{"formula": "NaBH4", "space_group": "P4_2/nmc", "property": "a first look at the mean thermal expansion and, from orthorhombic up, each axis's", "method": {"name": "quasi-harmonic phonons in a learned potential, starting from the crystal as relaxed in r²SCAN", "program": "the learned potential PET-MAD", "settings": {"potential": "PET-MAD"}, "run_in": "PET-MAD", "in_general": "The potential, not DFT, relaxes the crystal, whose phonons are calculated with it pulled and pushed. Grüneisen's relation gives the expansion, at the volume of 0 K. A potential's phonons can change erratically with strain. Which axis expands most is often wrong. The potential gives the forces and stresses. Our own scripts relax the crystal and take its compliance and force constants by finite differences, phonopy interpolates those, and the scripts sum over the modes.", "caveats": ["At room temperature it is cubic, with its BH₄ ions oriented at random. This is the ordered tetragonal form that it takes when cold."]}, "values": {"mean_linear_thermal_expansion_at_300_K_by_a_learned_potential_in_10⁻⁶/K": null, "mean_linear_thermal_expansion_from_300_to_1000_K_by_a_learned_potential_in_10⁻⁶/K": null, "mean_Grüneisen_parameter_at_300_K_by_a_learned_potential": null, "thermal_pressure_coefficient_at_300_K_by_a_learned_potential_in_MPa/K": null, "Reuss_bulk_modulus_at_300_K_by_a_learned_potential_in_GPa": null, "heat_capacity_at_constant_pressure_at_300_K_by_a_learned_potential_in_J/(K·mol_of_atoms)": null, "thermal_expansion_along_a_at_300_K_by_a_learned_potential_in_10⁻⁶/K": null, "thermal_expansion_along_b_at_300_K_by_a_learned_potential_in_10⁻⁶/K": null, "thermal_expansion_along_c_at_300_K_by_a_learned_potential_in_10⁻⁶/K": null}, "structure": {"origin_choice": 2, "cell": {"a": 4.294, "c": 5.802}, "sites": [["Na", "2a", 0.75, 0.25, 0.75], ["B", "2b", 0.75, 0.25, 0.25], ["H", "8g", 0.25, 0.5175, 0.6295]], "relaxed_in": "r²SCAN", "starting_structure": "a calculated one from the Materials Project"}, "notes_on_the_results": {"notes": ["Thermal expansion, quasi-harmonic to first order, in the learned potential PET-MAD, which learned r²SCAN. The potential itself relaxed the crystal, to 9.00 Å³ per atom, and every value here is for that structure, which DFT didn't relax. The expansion isn't settled, since some modes change so steeply with strain that the approximation fails by 300 K, as it does near a soft mode or in a very anharmonic crystal. Taken at face value it gives a mean linear coefficient of 56.4 × 10⁻⁶/K. The numbers that follow may be far off, and aren't counted as results. The phonons are on a dense mesh, with the crystal pulled and pushed a little. The axes are those of its cell in P4_2/nmc, with a = 4.30 and c = 5.83 Å. The values along them are very unsure: the length of our pulls alone can part two equivalent directions by 10 × 10⁻⁶/K, as it did when hcp Zr was treated as orthorhombic. It leaves out electrons, spins, defects, melting and other changes of phase, and any anharmonicity beyond the modes' shift with strain.", "At 300 K the mean linear coefficient is 56.4 × 10⁻⁶/K: 48.8 across c and 71.4 along c. That is for the cell about which the crystal was pulled, since its energy at 0 K has no minimum near enough to be trusted."]}, "run_times": {"this_calculation": ["The learned potential PET-MAD, relaxation (12 atoms): 15 s on 4 vCPUs (AMD EPYC).", "The learned potential PET-MAD, relaxation, and quasi-harmonic phonons in supercells (12-atom unit cell): 2.3 min on 4 vCPUs (AMD EPYC).", "Together these used 10 vCPU-minutes."]}}